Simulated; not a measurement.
{"formula": "Cs5K3I8", "space_group": "R-3m", "property": "Bader charges", "method": {"name": "r²SCAN+rVV10, with Bader's analysis of the density", "program": "our DFT code", "known_error": "In our tests on over 100 crystals, our DFT code's and VASP's mean charges of an element differed by 0.01 e in the median, and by about 0.3 e at most, in perchlorates, where our DFT code's match a calculation with all the electrons."}, "notes": ["A Bader charge is not an oxidation state: in a salt it's usually smaller, and in an alloy it also counts how the atoms share the space.", "Our own script averages the atoms' charges, and gives any maximum of the density on a bond between two like atoms of a non-metal or metalloid to those atoms.", "The values leave out spin–orbit coupling.", "The remaining notes are on the crystal's structure and ground state.", "The gap of a halide in r²SCAN+rVV10 is typically 25 to 35% too narrow, by our tests.", "With spin–orbit coupling a gap in r²SCAN+rVV10 is usually too narrow, so it needn't be nearer the real one than the gap without."], "values": {"mean_charges_e": {"Cs": 0.81, "K": 0.84, "I": -0.82}, "mean_basin_volumes_Å3": {"Cs": 41.7, "K": 24.3, "I": 64.2}}, "structure": {"cell": {"a": 10.48, "c": 25.902}, "sites": [["Cs", "3a", 0, 0, 0], ["Cs", "3b", 0, 0, 0.5], ["Cs", "9d", 0.5, 0, 0.5], ["K", "9e", 0.5, 0, 0], ["I", "6c", 0, 0, 0.2584], ["I", "18h", 0.1605, 0.8395, 0.5894]], "relaxed_in": "r²SCAN+rVV10", "starting_structure": "a calculated one from the Alexandria database"}, "ground_state": {"method": "r²SCAN+rVV10", "program": "our DFT code", "energy_above_hull_meV_per_atom": 38, "magnetic_order": "none"}, "notes_on_the_results": {"notes": ["The basins leave out 3% of the cell, where the density is under 0.001 electrons per bohr³."]}, "run_times": {"this_property": ["Our DFT code, r²SCAN+rVV10 single point with Bader charges (16 atoms, 4×4×4 k-mesh): 19 s on 16 vCPUs (Intel Xeon)."]}}